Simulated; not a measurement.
{"material": "amorphous SiO₂/largely crystalline HfO₂ with an oxide layer of 50% Mo and 50% P", "family": "dipole layers between amorphous silica and largely crystalline hafnia", "design": {"dopant": "Mo", "codopant": "P", "share": 50}, "added_cations_1e14_per_cm2": {"Mo": 3.63, "P": 3.63}, "method": "Learned potentials made this structure. NEP89 quenched the two films, and PET-MAD relaxed them, and then, with every mass set to 25 u, melted the middle of the stack at 5000 K, held it at 3200 K for 4.5 ps, cooled it to 1400 K in 9 ps and then to 100 K, and relaxed it. r²SCAN at 500 eV (PAW, Γ point, dipole correction) then relaxed it for up to 12 steps, towards 0.12 eV/Å. Atoms tagged 0 stayed where the potentials put them, and those tagged 2 moved as one body. The undoped stacks' and crystalline oxides' values were calculated beforehand in the DFT code, with the same PAW files. A threshold shift is the vacuum step of a blank, which is the same stack with a layer of HfO₂, less this stack's. In trials with P alone, no chain of bonds joined the silica to the hafnia in 3 of 16 cells. The shift of such a cell is that of two separate faces with the oxide between them, and not of a bonded gate stack.", "check_against_measurements": "This method missed its check: for six elements, differences between mean shifts were 0.32 V off, where 0.25 was allowed and predicting no change gives 0.44. That supports a large change's direction, and not its size. The other quantities are unchecked. No measured shift was compared for Mo. No measured shift was compared for P.", "limits": "There is no silicon channel, gate metal or fixed charge, and the layer was put at the interface by hand. The potentials have no explicit long-range electrostatics. PET-MAD's energies favour large dipoles more than r²SCAN's do, so it probably exaggerates differences between layers. The slab's free faces can set its gap. The melt's height is fixed by an assumed volume for each oxide, which the added thickness mostly repeats.", "note": "This is one small glass. Its step scatters from glass to glass by 0.6 to 1.2 V, depending on the layer, so only the mean of many is a prediction. A state's shares are as the DFT code divides it among the atoms, and another division would give other shares.", "zero_of_the_shifts": "The blank only adds HfO₂ to HfO₂, which should shift nothing, yet its vacuum step lies 0.26 ± 0.05 V from that of the stack with no layer, for an unknown cause. So the zero of these shifts is unsure by about that much, and those from the blank were mostly more negative than the measured ones.", "threshold_shift_of_all_cells_V": {"mean": -0.335, "standard_error": 0.084, "cells": 124, "mean_from_the_stack_with_no_layer": -0.061}, "r2SCAN": {"vacuum_step_hafnia_less_silica_eV": -1.484, "slab_gap_eV": 1.967, "highest_filled_state_shares": {"O": 0.93, "Si": 0.0, "Hf": 0.07, "Mo": 0.0, "P": 0.0}, "lowest_empty_state_shares": {"O": 0.39, "Si": 0.0, "Hf": 0.03, "Mo": 0.57, "P": 0.0}, "threshold_shift_V": -0.142, "largest_force_left_eV_per_angstrom": 0.062, "dopants": {"Mo": {"effective_coordination_number": 4.11, "oxygen_bond_angstrom": 1.804, "share_of_its_oxygens_on_Si": 0.0, "share_of_its_oxygens_on_Hf": 0.59}, "P": {"effective_coordination_number": 3.97, "oxygen_bond_angstrom": 1.532, "share_of_its_oxygens_on_Si": 0.12, "share_of_its_oxygens_on_Hf": 0.81}}, "Si_O_Si_bridges": 47, "oxygens_on_one_Si": 2, "O_O_bonds": 0}, "structure_from_the_learned_potentials": {"cell_angstrom": [10.5, 10.5, 31.0], "elements": "O Si O O O O O O O O O O O Si Si Si O O Si Si O O O O Si Si O Si Si O Si O Si O O O O Si O Si Si O O O Si O O O O O Si O O O O O O O Si O Si O Si O O Si Si Si Si O O O O Hf O O O Hf O O O Hf O O Hf O O Hf Hf O O Hf O O O O Hf O O O O Hf Hf O Hf O Hf Hf O Hf O O O Hf O O Hf O O Hf O O O Hf Hf O Hf O O O O Hf Hf O O Hf O O O O O Hf O O O O O Mo O P O P O Mo Mo O O O Mo O O O O P O P O O O O O O O O", "tags": "100110001110111100110010000011100110110001111101011010011110000111001100121121222111221122211111122121222221211212221121221121112212211221112221111111111111111111111111111111", "positions_angstrom": [[7.802, 9.274, 12.267], [8.002, 7.991, 6.234], [7.133, 3.147, 7.605], [8.003, 6.481, 9.61], [1.212, 6.392, 10.763], [8.863, 3.274, 5.698], [6.727, 7.056, 5.848], [1.797, 2.548, 8.684], [9.909, 7.413, 12.404], [6.159, 9.895, 16.707], [4.524, 5.864, 12.969], [3.029, 1.208, 6.77], [10.438, 9.93, 12.263], [6.827, 10.361, 13.014], [9.977, 3.361, 12.086], [3.398, 6.949, 13.432], [7.755, 9.486, 5.573], [6.931, 1.698, 5.349], [4.865, 4.963, 11.648], [3.869, 9.872, 12.256], [6.109, 5.636, 7.981], [7.339, 0.576, 7.709], [10.48, 3.39, 10.474], [2.779, 5.827, 8.586], [5.842, 5.8, 6.394], [6.678, 1.872, 8.476], [9.803, 2.257, 8.153], [6.895, 0.259, 6.15], [4.444, 8.784, 9.587], [1.86, 6.482, 13.303], [0.595, 6.292, 12.266], [10.271, 7.116, 8.366], [10.006, 3.238, 6.835], [2.494, 0.283, 12.215], [5.621, 3.539, 11.918], [5.298, 10.439, 6.152], [5.864, 5.728, 10.664], [6.986, 2.664, 11.557], [10.113, 4.796, 7.281], [2.876, 5.554, 6.986], [8.895, 7.682, 9.024], [6.948, 2.106, 10.028], [8.351, 3.466, 11.763], [4.552, 9.849, 10.79], [9.335, 8.831, 11.81], [0.396, 2.022, 12.515], [8.03, 8.326, 7.819], [3.419, 4.995, 10.899], [1.516, 6.285, 6.401], [8.496, 0.244, 16.661], [0.913, 0.657, 11.817], [4.183, 9.732, 8.318], [7.082, 1.352, 12.497], [0.881, 2.665, 6.186], [4.234, 6.1, 6.263], [9.253, 8.726, 10.191], [3.473, 8.387, 12.738], [3.334, 7.712, 10.085], [2.671, 6.222, 10.109], [3.01, 3.944, 6.793], [10.464, 6.344, 6.942], [6.355, 4.455, 5.578], [4.367, 0.51, 7.356], [0.02, 4.832, 12.573], [0.65, 0.848, 10.207], [6.412, 6.441, 9.356], [2.219, 2.569, 7.104], [7.271, 3.165, 5.993], [0.382, 2.26, 9.416], [5.789, 7.938, 9.299], [9.401, 7.14, 5.936], [5.075, 1.674, 8.258], [10.465, 1.831, 18.804], [9.176, 10.055, 25.224], [5.903, 10.335, 19.548], [0.909, 1.973, 21.746], [5.676, 8.592, 23.83], [9.224, 5.639, 21.561], [2.176, 0.815, 23.644], [2.177, 3.34, 23.832], [7.427, 0.849, 25.599], [1.293, 5.558, 17.466], [5.35, 2.06, 17.885], [7.674, 7.141, 22.049], [7.425, 7.473, 24.12], [3.925, 6.099, 25.591], [0.833, 2.241, 15.802], [4.086, 0.806, 19.132], [2.177, 10.057, 25.225], [3.927, 8.907, 25.651], [9.174, 0.809, 23.641], [6.044, 0.445, 21.528], [1.337, 3.703, 18.158], [4.837, 7.253, 17.217], [3.83, 7.239, 14.981], [2.049, 0.384, 19.558], [9.45, 0.141, 18.377], [3.927, 0.849, 25.595], [2.177, 8.59, 23.833], [9.316, 3.75, 20.419], [5.677, 6.066, 23.638], [2.025, 6.712, 21.266], [3.926, 2.224, 24.124], [9.176, 3.335, 23.835], [5.676, 4.808, 25.22], [7.423, 3.659, 25.65], [3.925, 7.476, 24.122], [0.859, 3.154, 20.218], [7.425, 8.907, 25.647], [5.858, 8.618, 18.38], [4.018, 0.284, 21.258], [0.428, 3.656, 25.65], [3.075, 1.504, 17.305], [5.677, 10.058, 25.224], [9.178, 8.586, 23.832], [0.424, 6.097, 25.6], [8.996, 8.868, 21.534], [5.854, 7.424, 19.918], [9.18, 6.059, 23.639], [1.895, 0.099, 21.602], [2.171, 6.064, 23.641], [3.927, 3.658, 25.65], [0.816, 4.957, 21.126], [1.938, 8.853, 18.688], [0.426, 7.47, 24.125], [2.093, 8.654, 20.695], [5.773, 6.276, 21.453], [6.711, 1.7, 15.729], [0.427, 8.906, 25.651], [7.426, 6.1, 25.591], [7.32, 9.693, 22.173], [2.176, 4.808, 25.223], [7.425, 2.222, 24.125], [0.148, 7.246, 22.016], [3.916, 7.058, 21.99], [0.427, 2.221, 24.124], [5.676, 3.341, 23.829], [9.792, 6.168, 17.804], [7.869, 7.87, 17.936], [7.283, 4.778, 21.325], [5.679, 0.815, 23.643], [9.176, 4.807, 25.224], [0.424, 0.847, 25.596], [1.849, 6.662, 19.21], [0.113, 9.896, 21.852], [2.283, 7.662, 16.899], [3.85, 9.405, 18.376], [7.578, 3.092, 20.226], [5.432, 2.41, 20.315], [3.586, 6.9, 16.456], [7.356, 2.078, 21.818], [7.139, 0.244, 15.94], [0.836, 10.455, 17.382], [6.488, 3.15, 17.088], [1.351, 1.78, 17.327], [6.857, 4.045, 18.802], [3.868, 2.856, 22.161], [8.292, 5.609, 14.727], [9.266, 4.348, 15.267], [8.372, 3.517, 16.672], [10.255, 8.538, 18.366], [3.074, 2.854, 19.855], [5.199, 10.235, 13.156], [9.193, 7.382, 18.485], [9.37, 3.18, 13.983], [4.223, 3.296, 20.79], [9.088, 7.045, 20.007], [4.526, 4.774, 20.652], [8.004, 1.762, 19.166], [8.604, 9.804, 19.868], [5.62, 4.257, 16.202], [7.398, 10.162, 14.546], [0.402, 5.035, 15.741], [3.17, 5.442, 16.65]]}, "structure_after_r2SCAN": {"cell_angstrom": [10.5, 10.5, 31.0], "elements": "O Si O O O O O O O O O O O Si Si Si O O Si Si O O O O Si Si O Si Si O Si O Si O O O O Si O Si Si O O O Si O O O O O Si O O O O O O O Si O Si O Si O O Si Si Si Si O O O O Hf O O O Hf O O O Hf O O Hf O O Hf Hf O O Hf O O O O Hf O O O O Hf Hf O Hf O Hf Hf O Hf O O O Hf O O Hf O O Hf O O O Hf Hf O Hf O O O O Hf Hf O O Hf O O O O O Hf O O O O O Mo O P O P O Mo Mo O O O Mo O O O O P O P O O O O O O O O", "tags": "100110001110111100110010000011100110110001111101011010011110000111001100121121222111221122211111122121222221211212221121221121112212211221112221111111111111111111111111111111", "positions_angstrom": [[7.772, 9.266, 12.418], [8.002, 7.991, 6.234], [7.133, 3.147, 7.605], [7.996, 6.476, 9.599], [1.182, 6.358, 10.782], [8.863, 3.274, 5.698], [6.727, 7.056, 5.848], [1.797, 2.548, 8.684], [9.881, 7.409, 12.426], [5.983, 9.869, 16.888], [4.479, 5.866, 13.033], [3.029, 1.208, 6.77], [10.362, 9.955, 12.282], [6.749, 10.34, 13.136], [9.976, 3.377, 11.959], [3.313, 6.91, 13.518], [7.755, 9.486, 5.573], [6.931, 1.698, 5.349], [4.854, 4.992, 11.688], [3.796, 9.822, 12.302], [6.109, 5.636, 7.981], [7.339, 0.576, 7.709], [10.472, 3.425, 10.398], [2.779, 5.827, 8.586], [5.842, 5.8, 6.394], [6.678, 1.872, 8.476], [9.803, 2.257, 8.153], [6.895, 0.259, 6.15], [4.41, 8.785, 9.597], [1.788, 6.416, 13.334], [0.543, 6.264, 12.278], [10.271, 7.116, 8.366], [10.006, 3.238, 6.835], [2.423, 0.258, 12.266], [5.617, 3.559, 11.936], [5.298, 10.439, 6.152], [5.858, 5.747, 10.696], [6.942, 2.622, 11.589], [10.113, 4.796, 7.281], [2.876, 5.554, 6.986], [8.895, 7.682, 9.024], [6.944, 2.104, 10.041], [8.348, 3.353, 11.852], [4.476, 9.821, 10.835], [9.275, 8.826, 11.86], [0.305, 2.058, 12.531], [8.03, 8.326, 7.819], [3.416, 5.026, 10.922], [1.516, 6.285, 6.401], [8.304, 0.234, 16.889], [0.853, 0.667, 11.857], [4.183, 9.732, 8.318], [6.953, 1.309, 12.53], [0.881, 2.665, 6.186], [4.234, 6.1, 6.263], [9.181, 8.716, 10.236], [3.387, 8.343, 12.801], [3.277, 7.728, 10.078], [2.646, 6.227, 10.111], [3.01, 3.944, 6.793], [10.464, 6.344, 6.942], [6.355, 4.455, 5.578], [4.367, 0.51, 7.356], [-0.075, 4.806, 12.576], [0.623, 0.878, 10.243], [6.398, 6.441, 9.365], [2.219, 2.569, 7.104], [7.271, 3.165, 5.993], [0.384, 2.248, 9.39], [5.758, 7.934, 9.324], [9.401, 7.14, 5.936], [5.075, 1.674, 8.258], [10.265, 1.845, 19.081], [8.96, 9.974, 25.524], [5.738, 10.293, 19.82], [0.698, 1.946, 22.021], [5.46, 8.511, 24.13], [9.006, 5.621, 21.844], [1.96, 0.734, 23.944], [1.961, 3.259, 24.132], [7.211, 0.768, 25.9], [1.105, 5.554, 17.72], [5.186, 2.011, 18.186], [7.463, 7.1, 22.331], [7.209, 7.392, 24.42], [3.709, 6.018, 25.892], [0.66, 2.271, 16.096], [3.902, 0.8, 19.42], [1.961, 9.976, 25.525], [3.711, 8.826, 25.952], [8.958, 0.728, 23.941], [5.858, 0.379, 21.816], [1.158, 3.715, 18.441], [4.64, 7.329, 17.331], [3.6, 7.186, 15.105], [1.848, 0.386, 19.835], [9.249, 0.161, 18.636], [3.711, 0.768, 25.895], [1.961, 8.509, 24.133], [9.1, 3.724, 20.747], [5.461, 5.985, 23.939], [1.814, 6.727, 21.502], [3.71, 2.143, 24.425], [8.96, 3.254, 24.136], [5.46, 4.728, 25.521], [7.207, 3.578, 25.95], [3.709, 7.395, 24.422], [0.642, 3.135, 20.502], [7.209, 8.826, 25.947], [5.648, 8.606, 18.611], [3.824, 0.221, 21.536], [0.212, 3.575, 25.95], [2.892, 1.489, 17.588], [5.461, 9.977, 25.524], [8.962, 8.505, 24.132], [0.208, 6.016, 25.9], [8.841, 8.867, 21.871], [5.601, 7.364, 20.127], [8.964, 5.978, 23.939], [1.697, 0.081, 21.884], [1.955, 5.983, 23.942], [3.711, 3.578, 25.95], [0.617, 4.968, 21.34], [1.742, 8.877, 18.916], [0.21, 7.389, 24.426], [1.849, 8.652, 20.942], [5.556, 6.272, 21.717], [6.513, 1.707, 15.982], [0.211, 8.825, 25.952], [7.21, 6.019, 25.892], [7.113, 9.628, 22.475], [1.96, 4.727, 25.523], [7.209, 2.141, 24.426], [-0.066, 7.201, 22.31], [3.7, 7.045, 22.268], [0.211, 2.14, 24.424], [5.46, 3.26, 24.13], [9.6, 6.193, 18.085], [7.68, 7.914, 18.252], [7.059, 4.757, 21.59], [5.463, 0.734, 23.943], [8.96, 4.726, 25.524], [0.208, 0.766, 25.896], [1.678, 6.701, 19.429], [-0.026, 9.831, 22.311], [2.105, 7.75, 17.072], [3.663, 9.421, 18.646], [7.357, 3.073, 20.514], [5.223, 2.382, 20.632], [3.369, 6.953, 16.611], [7.164, 2.016, 22.092], [6.959, 0.246, 16.142], [0.637, 10.479, 17.658], [6.286, 3.13, 17.365], [1.178, 1.805, 17.619], [6.612, 4.02, 19.113], [3.633, 2.774, 22.456], [8.114, 5.638, 14.95], [9.06, 4.382, 15.565], [8.127, 3.574, 16.993], [10.058, 8.562, 18.646], [2.871, 2.834, 20.144], [5.121, 10.161, 13.218], [9.008, 7.405, 18.779], [9.164, 3.197, 14.353], [4.006, 3.254, 21.105], [8.9, 7.062, 20.298], [4.297, 4.736, 21.005], [7.798, 1.772, 19.421], [8.558, 9.894, 20.237], [5.37, 4.234, 16.524], [7.233, 10.228, 14.711], [0.232, 5.052, 16.006], [2.96, 5.502, 16.875]]}, "run_times": ["melt and quench of 2 cells with the learned potential PET-MAD, 64 runs (174 atoms): 2,265 to 5,448 s each on 4 vCPUs (AMD EPYC, Intel Xeon).", "r²SCAN relaxation, 127 runs (174 atoms): 117 to 1,138 s each on 16 vCPUs (AMD EPYC, Intel Xeon).", "HSE06 single point, 4 runs (174 atoms): 547 to 857 s each on 16 vCPUs (AMD EPYC)."]}